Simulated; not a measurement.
{"formula": "Ba2YbReO6", "space_group": "Fm-3m", "property": "magnetic moments under pressure", "method": {"name": "r²SCAN, from cells of slightly less and more volume with the shape and atoms relaxed, at 0 K", "program": "dft", "known_error": "In our tests of r²SCAN on three strongly magnetic metals, the net moment's fall with pressure was within 12% of the measured one in two of them, but three times too small in YFe₂, and in 29 crystals whose d ln m/d ln V was 1 or more, another meta-GGA found no magnetic order in half, and typically differed by a factor of two in the rest."}, "notes": ["The values leave out spin–orbit coupling.", "The remaining notes are on the crystal's structure and ground state.", "r²SCAN binds trivalent Yb too weakly, by about 0.6 eV for each Yb atom beyond its usual error, and divalent YbCl₂ by 0.4, in our tests against measurement. It also puts Yb's filled 4f levels too high, which narrows the gap of a compound of divalent Yb or closes it.", "r²SCAN can give a metal moments that are too large, or that the real one lacks, and can choose the wrong order."], "caution": "Some of these results are doubtful; see the notes after them.", "values": {"log_moment_slope_with_log_volume": null, "hydrostatic_bulk_modulus_GPa": null}, "structure": {"cell": {"a": 8.34}, "sites": [["Ba", "8c", 0.25, 0.25, 0.25], ["Yb", "4a", 0, 0, 0], ["Re", "4b", 0.5, 0.5, 0.5], ["O", "24e", 0.2663, 0, 0]], "relaxed_in": "r²SCAN", "starting_structure": "a calculated one from the Materials Project"}, "ground_state": {"method": "r²SCAN", "program": "dft", "energy_above_hull_meV_per_atom": 0, "magnetic_order": "antiferromagnetic", "kind_of_order_is_decided_in_this_method": false}, "notes_on_the_results": {"notes": ["Under pressure the cell's shape doesn't follow smoothly, so the numbers that follow may be far off, and don't count as results. With 2% less and more volume (steps of 0.02 in ln V), and the shape and atoms relaxed, in the same magnetic order, the pressure changes by +3.15 and −2.84 GPa, which is a bulk modulus of 150 GPa. The integral of the spin density's size, which is 0.21 μB per atom, changes by +0.42% when squeezed and by −0.60% when stretched, so d ln m/d ln V is −0.26.", "Its elastic constants didn't settle whether the structure is mechanically stable, and these results are for it with its symmetry kept.", "The remaining notes are on the crystal's structure and ground state.", "The magnetic order is undecided, since the lowest states are too close to rank with confidence.", "In its magnetic order, a distortion strains the crystal by up to 0.5% and shifts atoms by up to 0.02 Å, which is averaged out in the structure that is given.", "With an open 4f shell on Yb, the crystal may really have a gap: in our tests r²SCAN left none in NaYbS₂, to which HSE06 gave 2.2 eV.", "The ground state leaves out spin–orbit coupling, which is strong on Re, and can change or remove the moments, and with them the order and any gap.", "A further run with spin–orbit coupling ended with markedly other moments than the ground state's, which may or may not be the coupling's doing."]}, "run_times": {"this_property": ["r²SCAN relaxation in a fixed cell, with its SCF unconverged, 3 runs (20 atoms, 294 k-points, spin-polarised): 2.1 to 3.1 min each on 16 vCPUs (AMD EPYC), summing to 8.1 min.", "r²SCAN relaxation in a fixed cell, 7 runs (20 atoms, 294 k-points, spin-polarised): from 3.3 min (4 steps) to 16 min (5 steps) on 16 vCPUs (AMD EPYC), summing to 61 min.", "Together these used 18 vCPU-hours."]}}